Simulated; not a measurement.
{"formula": "Mg0.938Mn0.062Te", "space_group": "P6_3mc", "property": "random alloy", "of": {"alloy": "Mg1-xMnxTe", "x": 0.062}, "method": {"name": "r²SCAN+rVV10 on a special quasirandom cell of 64 atoms, at 0 K and without the entropy of mixing; the gap is HSE06's without spin–orbit coupling, from that cell's highest filled level to its lowest empty one", "program": "The DFT code, and icet 4.0 for the arrangement", "known_error": "In our tests on eight chalcogenides of divalent manganese, HSE06 missed the measured gap by 0.3 eV on average, and was about 1 eV too narrow in the one oxide."}, "notes": ["The gap is that of one small arrangement, whose outermost levels may lie on a few atoms, so it can differ in a larger cell.", "In our tests two codes' mixing energies differed by up to 1.3 meV per atom, which here would be 0.04 eV in the interaction parameter.", "The cell's spins were started in the antiferromagnetic order that was found for MnTe. No other start was tried, so a lower state may exist, and a real alloy's spins may be disordered. The mixing energy is taken from each end member's own lowest state, which for MgTe has no moments.", "Without a U, r²SCAN's gap in a compound with moments on an open d shell can be several times too narrow, or missing.", "r²SCAN+rVV10 can choose the wrong magnetic order for an end member, or give one to a crystal that really has none.", "Spin–orbit coupling is left out, which may narrow the gap.", "The cell holds only 2 Mn atoms, so it is a rough stand-in for a random alloy.", "The distances are means over each shared site's 4 nearest atoms.", "The formation energy is relative to hcp Mg, antiferromagnetic δ-Mn (lower in r²SCAN+rVV10 than its usual form) and trigonal Te."], "structure": {"cell": {"a": 4.551, "c": 7.421}, "sites": [[{"Mg": 0.938, "Mn": 0.062}, "2b", "1/3", "2/3", 0], ["Te", "2b", "1/3", "2/3", 0.3759]], "relaxed_in": "r²SCAN+rVV10", "starting_structure": "one between the relaxed MgTe and MnTe, both begun in the structure of MgTe, which is a measured one from the Crystallography Open Database"}, "values": {"band_gap_eV": 3.35, "mixing_energy_meV_per_atom": 1.4, "interaction_parameter_eV_per_shared_site": 0.048, "formation_energy_eV_per_atom": -0.997, "net_spin_moment_μB_per_atom": 0.0, "mean_sizes_of_spin_moments_in_atomic_spheres_μB": {"Mn": 4.41}, "density_g_per_cm3": 3.84, "volume_Å3_per_atom": 33.27, "volume_above_vegards_law_percent": 0.0, "mean_nearest_neighbour_distances_Å": {"Mg–Te": 2.79, "Mn–Te": 2.74}}, "ground_state": {"method": "r²SCAN+rVV10", "program": "dft", "energy_above_hull_meV_per_atom": 3}, "notes_on_the_results": {"notes": ["The structure is the supercell's average, in MgTe's symmetry, and the atoms lie up to 0.06 Å from its sites. A learned potential took the relaxation's first steps, and DFT finished it.", "The MnTe on the hull lies 12 meV per atom below its usual form, which is in space group P6_3/mmc (COD 1537607)."]}, "run_times": {"this_property": ["r²SCAN+rVV10 single point, 3 runs (4 atoms): from 4 s (75 k-points) to 5 s (320 k-points) on 4 vCPUs (Intel Xeon 6975P-C), summing to 14 s.", "r²SCAN+rVV10 relaxation (4 atoms, 75 k-points, 4 steps): 7 s on 4 vCPUs (AMD EPYC 9R45).", "r²SCAN+rVV10 single point with band energies, 2 runs (4 atoms, 75 k-points): 4 s (bands at 3 k-points) and 14 s (bands at 60 k-points) on 4 vCPUs (Intel Xeon).", "r²SCAN+rVV10+SOC single point with band energies (4 atoms, 75 k-points, bands at 9 k-points): 8 s on 4 vCPUs (Intel Xeon 6975P-C).", "r²SCAN+rVV10+SOC single point with band energies (4 atoms, 75 k-points, with a search for the band edges over many further k-points): 5 s on 16 vCPUs (AMD EPYC).", "The learned potential PET-OMat, first guess at the structure, which DFT may not use (4 atoms): 8 s on 4 vCPUs (AMD EPYC).", "r²SCAN+rVV10 single point, 11 runs (spin-polarised): from 8 s (4 atoms, 100 k-points) to 36 s (8 atoms, 160 k-points) on 4 vCPUs (Intel Xeon), summing to 3.4 min.", "r²SCAN+rVV10 single point (64 atoms, 3×3×3 k-mesh, spin-polarised): 7.1 min on 16 vCPUs (Intel Xeon).", "r²SCAN+rVV10 relaxation (4 atoms, 196 k-points, spin-polarised, 5 steps): 20 s on 4 vCPUs (Intel Xeon).", "r²SCAN+rVV10 relaxation, 2 runs (spin-polarised): 6 s (8 atoms, 54 k-points, 5 steps) and 3.2 min (64 atoms, 8 k-points, 4 steps) on 16 vCPUs.", "r²SCAN+rVV10 single point with band energies, 4 runs (spin-polarised): from 6 s (8 atoms, 160 k-points, bands at 20 k-points) to 21 min (64 atoms, 3×3×3 k-mesh, bands at 71 k-points) on 16 vCPUs, summing to 31 min.", "The learned potential PET-OMat, relaxations of the shaken end members, with the choice of their supercell (64 atoms): 32 s on 4 vCPUs (AMD EPYC).", "icet and the learned potential PET-OMat, search for a special quasirandom structure, and its relaxation to start DFT from (64 atoms): 51 s on 4 vCPUs (AMD EPYC).", "HSE06 single point with band energies (64 atoms, 4 k-points, bands at 1 k-point, spin-polarised): 5.8 min on 32 vCPUs (Intel Xeon).", "PBEsol+U single point (64 atoms, 1 k-point, spin-polarised): 28 s on 4 vCPUs (Intel Xeon).", "HSE06 single point (64 atoms, 4 k-points, spin-polarised): 4.2 min on 32 vCPUs (Intel Xeon).", "Together these used 17 vCPU-hours.", "Of these, the runs added for a random alloy's supercell (methods run: r²SCAN+rVV10, a learned potential, HSE06, PBEsol+U) used 17 vCPU-hours.", "A calculation may also rest on runs that weren't added for it.", "Its runs, timed or not, include those on its pure end members."]}}